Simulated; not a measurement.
{"film": "amorphous In–Zn oxide (In:Zn = 1:5)", "defect": "an oxygen vacancy", "method": "Plane-wave PAW DFT in VASP 6.6.1, with the potentials In_d, Ga_d_GW, Zn, O and H, at 450 eV, in a periodic amorphous cell of about 72 metal atoms, made self-consistent at the one k-point (¼, ¼, ¼). Each run begins with a rough one in PBEsol, which in a charged cell gives a BRMIX warning, as it starts from neutral atoms. Every run is a single point at a structure that r²SCAN relaxed in our DFT code, in a cell that a learned potential had quenched. A defect's structure is a minimum from a search about one site. It needn't be the lowest there, nor its charge the stable one. The cell has one defect for about 100 O, and a uniform background cancels any charge. Its O are matched to the perfect film's by the least movement, which also names any vacant site, and a distance from the defect is from the nearest of that site and its H. The O K edge is the absorption of X-rays by one O's 1s electron, in the dipole approximation, as the mean of three polarisations. The cell is made self-consistent, without spin, with a whole 1s electron or half of one taken from that O and from the cell, in the meta-GGA r²SCAN or LAK. With that density held, the empty levels are found at four special k-points. A line's energy is its level, plus the cost in total energy of the whole hole in the same functional, plus one constant for each method, which puts crystalline ZnO's highest peak at 537.6 eV, the median of seven published spectra, which span 1.1 eV. Lines are Gaussians, 1 eV wide at half height, and there are no vibrations or excitations of a second electron. Everything is for 528 to 548 eV. The edge is where the cross-section first reaches 0.25 Mb, the mean energy is weighted by it, and a peak is a maximum that stands out by 3% of the highest. An initial-state shift is the depth of r²SCAN's 1s level with no hole, less the mean in the perfect cell. For that, the levels of the half of the atoms that lie furthest from the defect are aligned with the perfect cell's. The O is the hydroxyl's, or at a vacancy the one within 4 Å whose level the vacancy changes most, up or down. It's compared with the O at the same site of the perfect film. A film's spectrum would be the mean over all its O. In, Ga and Zn count as bonded to O within 2.65, 2.35 and 2.5 Å, and to H within 2.45, 2.2 and 2.25, and H to O within 1.3.", "film's_making": "The film is modelled by 6 cubic, periodic and stoichiometric cells of 150 atoms, with no surface and no hydrogen of their own. A learned potential cooled each from a melt, at 30 K/ps from 1,900 to 700 K, at no pressure. Most compositions were cooled more slowly, but those like this one then tend to crystallise. 2 more of this film's cells were dropped for beginning to crystallise. r²SCAN relaxed the cells to zero pressure, though a cube keeps a shear stress of about 1 GPa, and aged them: it put a vacancy (neutral, and +2) or a proton at each O, or a hydride beside each metal atom, relaxed, undid that and relaxed again, and kept any form that was over 0.04 eV lower with no O–O or metal–metal bond. A wider search can still find lower ones. A sputtered or ALD film isn't made so, and its structure may differ.", "known_errors": "At three sites in r²SCAN with a whole hole, a 3×3×3 mesh in place of the four k-points changed the cross-section by 1% on average, and moved the edge and peaks by at most 0.1 eV, though a faint peak can come or go. No larger cell was tried, and no second code has repeated a spectrum.", "lab_check": "Six measured peaks of crystalline β-Ga₂O₃, In₂O₃ and Mg(OH)₂ were compared with our nearest ones. On the scale that we had fixed beforehand, from the highest peaks of ZnO and MgO, r²SCAN's with a whole hole were 1.0 eV off on average, or 30% of the peaks' spacing, which misses our bar of 15%. That matched different peaks of MgO, so after seeing the spectra we set the scale here on ZnO alone. On it the miss is 0.5 eV (15%) with a whole hole in either functional, which is no fresh test. Half a hole does as well on the oxides, but gives no separate first peak in the hydroxide. The heights weren't checked, and we found no measured spectrum of a film like these or of a defect.", "series": "O K edges: oxygen vacancies in amorphous In–Zn oxide (In:Zn = 1:5)", "cell": {"name": "cell 3, site 145", "atoms_with_no_defect": "In12 Zn60 O78", "side_Å": 12.24, "film's_density_g/cm³": 5.92}, "charge": "0", "metals_about_the_vacant_site_in_the_perfect_film": "InZn3", "atoms_within_4_Å_of_the_defect_or_described_below,_by_their_numbers_in_this_cell,_xyz_in_Å": "the vacant site: 0.00 0.00 0.00; Zn 66: 1.07 -1.04 0.32; Zn 53: 0.46 0.81 1.78; Zn 68: -1.58 -1.76 0.23; In 10: 0.01 1.03 -2.31; O 84: -0.08 -2.91 -0.19; O 144: 2.54 -1.28 -0.91; O 75: 0.96 2.71 0.95; O 146: 0.16 -1.16 -2.91; Zn 60: -2.82 1.21 -0.70; O 111: -1.43 -1.81 2.20; O 106: -2.07 0.84 -2.38; O 125: -1.03 1.37 2.83; O 104: 2.08 -2.33 1.55; Zn 50: 2.81 1.81 0.99; Zn 32: -2.32 -0.07 2.63; O 96: -3.36 0.44 1.09; O 79: -0.14 3.09 -1.88; Zn 61: 2.15 -0.98 -2.76; O 117: -3.04 -1.75 -0.99; Zn 69: -0.14 -2.93 -2.16; O 108: 1.86 0.14 3.19; Zn 34: 0.40 -2.82 2.40; O 90: 2.04 1.04 -3.02; In 6: -0.72 3.88 -0.01", "about_this_form": ["In r²SCAN this form's highest filled level lies 0.3 to 0.7 eV under the conduction edge. "], "O": "atom 84", "is": "the most changed O within 4 Å", "neighbours_(and_how_many_O_each_metal_has)": "Zn at 1.94 Å (3 O), Zn at 1.98 Å (4 O), Zn at 2.05 Å (4 O), Zn at 2.25 Å (3 O)", "from_the_defect_Å": 2.91, "in_the_perfect_film": "Zn at 1.97 Å (4 O), Zn at 1.99 Å (4 O), Zn at 2.01 Å (4 O), Zn at 2.03 Å (4 O)", "moved_from_there_Å": 0.1, "initial-state_shift_in_r²SCAN_eV": -0.11, "of_which_the_change_from_the_perfect_film_eV": 0.19, "absorption_in_the_perfect_film": {"cross-section_in_Mb_at_every_0.5_eV_from_528_eV": {"r²SCAN, whole hole": "0.00 0.00 0.00 0.00 0.01 0.02 0.07 0.15 0.23 0.33 0.45 0.61 0.82 0.91 0.84 0.76 0.76 0.87 1.13 1.42 1.45 1.09 0.73 0.56 0.44 0.34 0.30 0.26 0.24 0.25 0.26 0.26 0.28 0.31 0.33 0.36 0.37 0.36 0.36 0.40 0.46", "r²SCAN, half a hole": "0.00 0.00 0.00 0.01 0.03 0.08 0.14 0.20 0.26 0.33 0.43 0.60 0.78 0.80 0.73 0.70 0.76 0.95 1.25 1.62 1.74 1.47 1.15 0.88 0.63 0.49 0.42 0.36 0.34 0.33 0.32 0.33 0.35 0.37 0.40 0.41 0.41 0.39 0.42 0.48 0.52", "LAK, whole hole": "0.00 0.00 0.00 0.00 0.01 0.03 0.08 0.16 0.23 0.33 0.44 0.60 0.80 0.88 0.82 0.75 0.74 0.84 1.10 1.38 1.40 1.05 0.70 0.54 0.42 0.32 0.28 0.26 0.23 0.24 0.25 0.25 0.26 0.29 0.32 0.35 0.36 0.35 0.35 0.39 0.45"}, "peaks_in_eV_(and_Mb)": {"r²SCAN, whole hole": "534.5 (0.91), 537.8 (1.49)", "r²SCAN, half a hole": "534.3 (0.81), 537.9 (1.75)", "LAK, whole hole": "534.5 (0.88), 537.8 (1.45)"}, "edge_eV": {"r²SCAN, whole hole": 532.1, "r²SCAN, half a hole": 531.91, "LAK, whole hole": 532.1}, "mean_energy_eV": {"r²SCAN, whole hole": 538.49, "r²SCAN, half a hole": 538.75, "LAK, whole hole": 538.46}}, "absorption_with_the_defect": {"cross-section_in_Mb_at_every_0.5_eV_from_528_eV": {"r²SCAN, whole hole": "0.00 0.00 0.00 0.00 0.02 0.07 0.16 0.27 0.35 0.42 0.52 0.71 0.87 0.96 0.91 0.77 0.73 0.84 0.96 1.12 1.17 0.87 0.63 0.55 0.47 0.39 0.34 0.29 0.28 0.29 0.29 0.29 0.30 0.31 0.32 0.33 0.33 0.32 0.32 0.33 0.37", "r²SCAN, half a hole": "0.00 0.00 0.00 0.03 0.08 0.16 0.24 0.32 0.38 0.43 0.57 0.77 0.92 0.93 0.84 0.79 0.86 0.95 1.11 1.39 1.43 1.14 0.93 0.78 0.62 0.51 0.43 0.38 0.37 0.36 0.36 0.36 0.36 0.37 0.39 0.38 0.36 0.35 0.36 0.39 0.44", "LAK, whole hole": "0.00 0.00 0.00 0.00 0.03 0.09 0.18 0.28 0.34 0.40 0.52 0.70 0.85 0.94 0.88 0.73 0.71 0.80 0.91 1.09 1.13 0.84 0.60 0.53 0.45 0.37 0.32 0.29 0.27 0.28 0.28 0.28 0.28 0.29 0.31 0.33 0.32 0.31 0.31 0.33 0.37"}, "peaks_in_eV_(and_Mb)": {"r²SCAN, whole hole": "534.6 (0.96), 537.8 (1.19)", "r²SCAN, half a hole": "534.3 (0.94), 537.8 (1.46)", "LAK, whole hole": "534.6 (0.94), 537.8 (1.16)"}, "edge_eV": {"r²SCAN, whole hole": 531.4, "r²SCAN, half a hole": 531.09, "LAK, whole hole": 531.34}, "mean_energy_eV": {"r²SCAN, whole hole": 538.2, "r²SCAN, half a hole": 538.32, "LAK, whole hole": 538.16}}, "change_from_the_perfect_film_eV": {"edge": {"r²SCAN, whole hole": -0.7, "r²SCAN, half a hole": -0.81, "LAK, whole hole": -0.76}, "mean energy": {"r²SCAN, whole hole": -0.29, "r²SCAN, half a hole": -0.43, "LAK, whole hole": -0.3}}, "run_times": ["r²SCAN ground state, with core levels and field gradients, in VASP, 2 runs (149 to 150 atoms): 383 to 390 s each on 16 vCPUs (AMD EPYC).", "r²SCAN single point with a core hole, and its absorption at that density, in VASP, 2 runs (149 to 150 atoms): 910 to 941 s each on 16 vCPUs (AMD EPYC).", "r²SCAN single point with half a core hole, and its absorption at that density, in VASP, 2 runs (149 to 150 atoms): 1,477 to 3,079 s each on 16 vCPUs (AMD EPYC).", "LAK single point with a core hole, and its absorption at that density, in VASP, 2 runs (149 to 150 atoms): 1,250 to 1,350 s each on 16 vCPUs (AMD EPYC, Intel Xeon).", "LAK ground state, with core levels and field gradients, in VASP, 2 runs (149 to 150 atoms): 459 to 495 s each on 16 vCPUs (AMD EPYC)."]}